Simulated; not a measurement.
{"formula": "HfMo2", "space_group": "Fd-3m", "property": "relaxed structure and ground state", "method": {"name": "OFR2", "program": "VASP 6.6.1", "in_general": "The crystal is relaxed with density functional theory in VASP, a plane-wave PAW code, using OFR2, a meta-GGA functional that takes the density's Laplacian in place of the orbitals' kinetic energy, with spin. DFT starts from a learned potential's guess (PET-MAD or PET-OMat) where that lies near the starting structure, and from the starting structure too where the guess goes far. A few collinear magnetic orders are tried wherever a moment survives, and the relaxation keeps the starting symmetry unless such an order lowers it. All this is at 0 K, for perfectly ordered crystals, without zero-point energy, spin–orbit coupling, a Hubbard U or long-range dispersion forces. VASP gives the energies, forces and stresses, and our own optimiser moves the atoms and the cell, with the stress corrected for the finite cutoff. In our tests 14 of 17 magnets with up to four atoms gave a result, for 4 to 38 core-hours each, and most larger ones hadn't after three hours on 16 CPUs. Its stress missed its energy's slope by enough to move the volumes of elemental H, Mn and Fe by 4 to 5%, and its forces on Zr were noisy by up to 0.08 eV/Å. Two elements that it doesn't take here converged in it to energies that seem too low by over 0.1 eV per atom, and a compound could do the same.", "caveats": ["In our tests this functional took one or more elements, which it isn't run on, to energies that seem too low by over 0.1 eV per atom. A compound could do the same."]}, "structure": {"origin_choice": 2, "cell": {"a": 7.507}, "sites": [["Hf", "8a", 0.125, 0.125, 0.125], ["Mo", "16d", 0.5, 0.5, 0.5]], "relaxed_in": "OFR2", "starting_structure": "a measured one from the Crystallography Open Database", "before_relaxation": {"space_group": "Fd-3m", "origin_choice": 2, "cell": {"a": 7.545}, "sites": [["Hf", "8a", 0.125, 0.125, 0.125], ["Mo", "16d", 0.5, 0.5, 0.5]]}}, "values": {"volume_Å3_per_atom": 17.63, "density_g_per_cm3": 11.63, "formation_energy_eV_per_atom": -0.155, "band_gap_eV": 0.0, "magnetic_order": "none"}, "measured": ["Measured at an unlisted temperature: a = 7.545 Å (Rapp, Journal of the Less-Common Metals 21, 27, 1970; COD 1522747). The relaxed volume is 1.5% smaller."], "notes_on_the_results": {"notes": ["Relaxed HfMo₂: space group Fd-3m, 6 atoms in the primitive cell, 17.63 Å³ per atom, 11.63 g/cm³", "Neighbours: Hf has 12 Mo at 3.11 Å and 4 Hf at 3.25 Å. Mo has 6 Mo at 2.65 Å and 6 Hf at 3.11 Å [icosahedron].", "Formation energy: −0.155 eV per atom, from hcp Hf (space group P6_3/mmc) and bcc Mo (space group Im-3m).", "Magnetism: no moments. No lower state came from starting with parallel spins.", "Band gap (OFR2): none, so it is a metal. The density of states at the Fermi level, averaged over about 0.1 eV, is 0.49 per eV per atom."]}, "run_times": {"this_calculation": ["VASP, OFR2 single point, 4 runs (6 atoms): from 79 s (6×6×6 k-mesh, light settings) to 1.7 min (6×6×6 k-mesh, spin-polarised, light settings) on 4 vCPUs (Intel Xeon), summing to 6.4 min.", "The learned potential PET-OMat, finite-difference Hessian to precondition DFT's relaxation (6 atoms): 11 s on 4 vCPUs (AMD EPYC).", "VASP, OFR2 relaxation (6 atoms, 6×6×6 k-mesh, 3 steps): 3.8 min on 4 vCPUs (Intel Xeon).", "VASP, OFR2 single point with band energies (6 atoms, 432 k-points, bands at 45 k-points): 2.4 min on 4 vCPUs (Intel Xeon).", "Together these used 51 vCPU-minutes."]}}